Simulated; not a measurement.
{"series": "on hydroxylated monoclinic HfO₂(001), with 7.6 bridging OH per nm²: first a precursor of Al binds at O–H and loses Me as CH₄; and in this step the grafted group loses Me as CH₄ to another O–H", "what_changes": "the rest of the precursor", "about": "These values are gathered from the members' own records, and the series may have further members that aren't given here. A pair of members is compared in the methods that have both. The methods disagree on it if two put it in opposite orders, each by more than any stated margin, and it's otherwise too close to tell if one is within that margin. Signs are counted likewise. A percentage is null where the mean size is within the margin. Agreement between methods doesn't show that they're right.", "quantities": [{"quantity": "the barrier from the lowest earlier minimum on the surface to the saddle, in eV", "methods_and_checks": ["Plane-wave PAW DFT on slabs in VASP 6.6.1, with no zero-point terms. A learned potential proposed the structures, r²SCAN+rVV10 converged them, and any other method is a single point on those. This sort of step missed our check against measurements. Against 4 measured apparent activation energies, of silanes with silica's OH and of water with Al–CH₃, with zero-point terms added, r²SCAN+rVV10 was off by 0.27 eV on average (31% of their mean size), and too low in 2. On the same structures the error was 0.26 eV (30%) in HSE06-D3(BJ), 0.28 eV (33%) in rev-vdW-DF2, 0.48 eV (56%) in RPBE. Of 5 differences over 0.3 eV between those cases, r²SCAN+rVV10 had the right sign in 3, and was off by 0.45 eV (55%) on average. One reference was measured in supercritical CO₂, and one is our slope through two measured rates. No barrier of a metal precursor, or on a nitride, was checked. As a rough test of energies, one molecule's ligand exchanges in r²SCAN+rVV10 released this share of a whole cycle's measured heat, which includes the film's condensation: 72% for Al₂O₃. These checks, and any counts of repeated searches, are from calculations in our DFT code, another code. On our DFT code's structures for 81 cases, VASP's barriers and energies differed from that code's by a mean 0.016 eV in r²SCAN+rVV10 (1.4% of their mean size), by 0.009 eV or less in HSE06-D3(BJ) and RPBE (under 1%), and by 0.031 eV in rev-vdW-DF2 (3%). In the 38 quickest of 64 cases that were repeated whole, r²SCAN+rVV10's values differed by a median 0.013 eV (1%). But three of those searches ended with another path or site, and had values up to fourfold, or 1.5 eV, apart. RPBE has no dispersion term, so can put a state that dispersion binds, as it does a large adsorbed molecule, far too high. The methods' agreement is therefore also counted without it."], "members": [{"member": "AlMe₂(OiPr) monomer", "r²SCAN+rVV10": 0.95, "HSE06-D3(BJ)": 1.0, "rev-vdW-DF2": 0.95, "RPBE": 1.01}, {"member": "AlMe₃ monomer", "note": "Its own record lists a doubt.", "r²SCAN+rVV10": 0.67, "HSE06-D3(BJ)": 0.71, "rev-vdW-DF2": 0.63, "RPBE": 0.57}], "agreement": {"margin": 0.03, "all methods but RPBE": {"on_each_member's_sign": {"agree": 2, "disagree": 0}, "on_each_pair's_order": {"agree": 1, "disagree": 0}}, "all methods": {"on_each_member's_sign": {"agree": 2, "disagree": 0}, "on_each_pair's_order": {"agree": 1, "disagree": 0}}, "HSE06-D3(BJ) against r²SCAN+rVV10": {"on_each_member's_sign": {"agree": 2, "disagree": 0}, "on_each_pair's_order": {"agree": 1, "disagree": 0}, "mean_difference": 0.045, "mean_absolute_difference_as_percent_of_the_mean_size": 5.6, "mean_absolute_difference_in_changes_between_members_as_percent_of_their_mean_size": 3.6}, "rev-vdW-DF2 against r²SCAN+rVV10": {"on_each_member's_sign": {"agree": 2, "disagree": 0}, "on_each_pair's_order": {"agree": 1, "disagree": 0}, "mean_difference": -0.02, "mean_absolute_difference_as_percent_of_the_mean_size": 2.5, "mean_absolute_difference_in_changes_between_members_as_percent_of_their_mean_size": 14.3}, "RPBE against r²SCAN+rVV10": {"on_each_member's_sign": {"agree": 2, "disagree": 0}, "on_each_pair's_order": {"agree": 1, "disagree": 0}, "mean_difference": -0.02, "mean_absolute_difference_as_percent_of_the_mean_size": 9.9, "mean_absolute_difference_in_changes_between_members_as_percent_of_their_mean_size": 57.1}}}, {"quantity": "the largest rise on the whole way from the reactants to the products, any desorption included, in eV", "methods_and_checks": ["Plane-wave PAW DFT on slabs in VASP 6.6.1, with no zero-point terms. A learned potential proposed the structures, r²SCAN+rVV10 converged them, and any other method is a single point on those. This sort of step missed our check against measurements. Against 4 measured apparent activation energies, of silanes with silica's OH and of water with Al–CH₃, with zero-point terms added, r²SCAN+rVV10 was off by 0.27 eV on average (31% of their mean size), and too low in 2. On the same structures the error was 0.26 eV (30%) in HSE06-D3(BJ), 0.28 eV (33%) in rev-vdW-DF2, 0.48 eV (56%) in RPBE. Of 5 differences over 0.3 eV between those cases, r²SCAN+rVV10 had the right sign in 3, and was off by 0.45 eV (55%) on average. One reference was measured in supercritical CO₂, and one is our slope through two measured rates. No barrier of a metal precursor, or on a nitride, was checked. As a rough test of energies, one molecule's ligand exchanges in r²SCAN+rVV10 released this share of a whole cycle's measured heat, which includes the film's condensation: 72% for Al₂O₃. These checks, and any counts of repeated searches, are from calculations in our DFT code, another code. On our DFT code's structures for 81 cases, VASP's barriers and energies differed from that code's by a mean 0.016 eV in r²SCAN+rVV10 (1.4% of their mean size), by 0.009 eV or less in HSE06-D3(BJ) and RPBE (under 1%), and by 0.031 eV in rev-vdW-DF2 (3%). In the 38 quickest of 64 cases that were repeated whole, r²SCAN+rVV10's values differed by a median 0.013 eV (1%). But three of those searches ended with another path or site, and had values up to fourfold, or 1.5 eV, apart. RPBE has no dispersion term, so can put a state that dispersion binds, as it does a large adsorbed molecule, far too high. The methods' agreement is therefore also counted without it."], "members": [{"member": "AlMe₂(OiPr) monomer", "r²SCAN+rVV10": 0.95, "HSE06-D3(BJ)": 1.0, "rev-vdW-DF2": 0.95, "RPBE": 1.01}, {"member": "AlMe₃ monomer", "note": "Its own record lists a doubt.", "r²SCAN+rVV10": 0.67, "HSE06-D3(BJ)": 0.71, "rev-vdW-DF2": 0.63, "RPBE": 0.57}], "agreement": {"margin": 0.03, "all methods but RPBE": {"on_each_member's_sign": {"agree": 2, "disagree": 0}, "on_each_pair's_order": {"agree": 1, "disagree": 0}}, "all methods": {"on_each_member's_sign": {"agree": 2, "disagree": 0}, "on_each_pair's_order": {"agree": 1, "disagree": 0}}, "HSE06-D3(BJ) against r²SCAN+rVV10": {"on_each_member's_sign": {"agree": 2, "disagree": 0}, "on_each_pair's_order": {"agree": 1, "disagree": 0}, "mean_difference": 0.045, "mean_absolute_difference_as_percent_of_the_mean_size": 5.6, "mean_absolute_difference_in_changes_between_members_as_percent_of_their_mean_size": 3.6}, "rev-vdW-DF2 against r²SCAN+rVV10": {"on_each_member's_sign": {"agree": 2, "disagree": 0}, "on_each_pair's_order": {"agree": 1, "disagree": 0}, "mean_difference": -0.02, "mean_absolute_difference_as_percent_of_the_mean_size": 2.5, "mean_absolute_difference_in_changes_between_members_as_percent_of_their_mean_size": 14.3}, "RPBE against r²SCAN+rVV10": {"on_each_member's_sign": {"agree": 2, "disagree": 0}, "on_each_pair's_order": {"agree": 1, "disagree": 0}, "mean_difference": -0.02, "mean_absolute_difference_as_percent_of_the_mean_size": 9.9, "mean_absolute_difference_in_changes_between_members_as_percent_of_their_mean_size": 57.1}}}, {"quantity": "the reaction energy, in eV", "methods_and_checks": ["Plane-wave PAW DFT on slabs in VASP 6.6.1, with no zero-point terms. A learned potential proposed the structures, r²SCAN+rVV10 converged them, and any other method is a single point on those. This sort of step missed our check against measurements. Against 4 measured apparent activation energies, of silanes with silica's OH and of water with Al–CH₃, with zero-point terms added, r²SCAN+rVV10 was off by 0.27 eV on average (31% of their mean size), and too low in 2. On the same structures the error was 0.26 eV (30%) in HSE06-D3(BJ), 0.28 eV (33%) in rev-vdW-DF2, 0.48 eV (56%) in RPBE. Of 5 differences over 0.3 eV between those cases, r²SCAN+rVV10 had the right sign in 3, and was off by 0.45 eV (55%) on average. One reference was measured in supercritical CO₂, and one is our slope through two measured rates. No barrier of a metal precursor, or on a nitride, was checked. As a rough test of energies, one molecule's ligand exchanges in r²SCAN+rVV10 released this share of a whole cycle's measured heat, which includes the film's condensation: 72% for Al₂O₃. These checks, and any counts of repeated searches, are from calculations in our DFT code, another code. On our DFT code's structures for 81 cases, VASP's barriers and energies differed from that code's by a mean 0.016 eV in r²SCAN+rVV10 (1.4% of their mean size), by 0.009 eV or less in HSE06-D3(BJ) and RPBE (under 1%), and by 0.031 eV in rev-vdW-DF2 (3%). In the 38 quickest of 64 cases that were repeated whole, r²SCAN+rVV10's values differed by a median 0.013 eV (1%). But three of those searches ended with another path or site, and had values up to fourfold, or 1.5 eV, apart. RPBE has no dispersion term, so can put a state that dispersion binds, as it does a large adsorbed molecule, far too high. The methods' agreement is therefore also counted without it."], "members": [{"member": "AlMe₂(OiPr) monomer", "r²SCAN+rVV10": 0.12, "HSE06-D3(BJ)": 0.15, "rev-vdW-DF2": 0.09, "RPBE": -0.32}, {"member": "AlMe₃ monomer", "note": "Its own record lists a doubt.", "r²SCAN+rVV10": -0.85, "HSE06-D3(BJ)": -0.85, "rev-vdW-DF2": -0.95, "RPBE": -1.63}], "agreement": {"margin": 0.03, "all methods but RPBE": {"on_each_member's_sign": {"agree": 2, "disagree": 0}, "on_each_pair's_order": {"agree": 1, "disagree": 0}}, "all methods": {"on_each_member's_sign": {"agree": 1, "disagree": 1}, "on_each_pair's_order": {"agree": 1, "disagree": 0}}, "HSE06-D3(BJ) against r²SCAN+rVV10": {"on_each_member's_sign": {"agree": 2, "disagree": 0}, "on_each_pair's_order": {"agree": 1, "disagree": 0}, "mean_difference": 0.015, "mean_absolute_difference_as_percent_of_the_mean_size": 3.1, "mean_absolute_difference_in_changes_between_members_as_percent_of_their_mean_size": 3.1}, "rev-vdW-DF2 against r²SCAN+rVV10": {"on_each_member's_sign": {"agree": 2, "disagree": 0}, "on_each_pair's_order": {"agree": 1, "disagree": 0}, "mean_difference": -0.065, "mean_absolute_difference_as_percent_of_the_mean_size": 13.4, "mean_absolute_difference_in_changes_between_members_as_percent_of_their_mean_size": 7.2}, "RPBE against r²SCAN+rVV10": {"on_each_member's_sign": {"agree": 1, "disagree": 1}, "on_each_pair's_order": {"agree": 1, "disagree": 0}, "mean_difference": -0.61, "mean_absolute_difference_as_percent_of_the_mean_size": 125.8, "mean_absolute_difference_in_changes_between_members_as_percent_of_their_mean_size": 35.1}}}]}